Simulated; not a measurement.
{"formula": "Cu[B(OH)4]Cl", "space_group": "P4/n", "property": "magnetic ordering temperature, exchange couplings and magnons", "method": {"name": "r²SCAN+U (U = 3 eV on Cu) fit to collinear orders' energies, with a classical Monte Carlo", "program": "The DFT code and UppASD 6.0.2", "known_error": "Our tests had too few crystals with such spins to give its error."}, "notes": ["The couplings are from the energies of collinear orders, with the relaxed crystal held. 15 runs were made, in cells of up to 44 atoms. The k-meshes have 24 to 48 points.", "The magnons are from linear spin-wave theory without anisotropy.", "Without a U, this fit gave KCuF₃ five times its measured temperature, so with spins on Cu its temperatures may be far too high.", "The Curie–Weiss temperature is much rougher than an ordering temperature, and can have the wrong sign where couplings compete.", "A coupling's neighbours are the number of such pairs that an atom of its first site has, on average.", "With the same couplings, quantum spins S would have mean-field and Curie–Weiss temperatures (S + 1)/S times as large as these classical ones.", "With a U the couplings and magnons may still be too strong. Classical spins order too low, which can hide that in the temperature.", "The remaining notes are on the crystal's structure and ground state.", "In our tests on ten oxides and oxychlorides of divalent Cu, the gap in r²SCAN with a U missed measured ones by 0.4 eV on average, and was from 1.0 too narrow to 0.4 too wide.", "r²SCAN+U can choose the wrong magnetic order, or give one to a crystal that really has none."], "caution": "Some of these results are doubtful; see the notes after them.", "values": {"neel_temperature_K": 12, "mean_field_temperature_K": 23, "curie_weiss_temperature_K": -24, "model_keeps_the_order": true, "magnon_bandwidth_meV": 12, "fastest_magnon_speed_km_per_s": 7.6, "slowest_magnon_speed_km_per_s": 1.2, "mean_spins_with_what_they_induce_μB": {"Cu": 1.0}, "chief_couplings": [{"pair": "Cu–Cu", "distance_Å": 4.57, "neighbours": 4, "spins": "half opposed", "J_meV": -0.08}, {"pair": "Cu–Cu", "distance_Å": 5.62, "neighbours": 2, "spins": "opposed", "J_meV": -0.04}, {"pair": "Cu–Cu", "distance_Å": 6.15, "neighbours": 4, "spins": "opposed", "J_meV": -1.45}, {"pair": "Cu–Cu", "distance_Å": 8.33, "neighbours": 8, "spins": "parallel", "J_meV": 0.0}, {"pair": "Cu–Cu", "distance_Å": 8.7, "neighbours": 4, "spins": "parallel", "J_meV": -0.01}]}, "structure": {"origin_choice": 2, "cell": {"a": 6.151, "c": 5.623}, "sites": [["Cu", "2c", 0.25, 0.25, 0.1257], ["H", "8g", 0.0665, 0.5936, 0.2467], ["B", "2a", 0.25, 0.75, 0], ["O", "8g", 0.0634, 0.8047, 0.8487], ["Cl", "2c", 0.25, 0.25, 0.6442]], "relaxed_in": "r²SCAN+U (U = 3 eV on Cu)", "starting_structure": "a measured one from the Crystallography Open Database"}, "ground_state": {"method": "r²SCAN+U", "program": "dft", "energy_above_hull_meV_per_atom": 1, "magnetic_order": "antiferromagnetic"}, "notes_on_the_results": {"notes": ["They are fitted to E = −Σ J e·e over pairs of unit vectors, so a positive J favours parallel spins. There are 6 couplings, out to 8.7 Å, which take in those of longer bonds. Of the couplings, 1 is too small to tell from none, and taken as none. The fit has no separate term for one bond within that reach. The fit misses the energies by 0.00 meV per spin, where those energies span 6.0 meV per spin.", "All of one atom's couplings add up to: Cu +5.84 meV. In such a sum each counts as positive where it favours this order. In the model, parallel spins lie 6.0 meV per spin above this order, with the structure held.", "In the model this order is stable against every small turn, so no spiral, canting or other order lies lower.", "In one direction its order has next to no stiffness, since its layers or chains are hardly coupled or since couplings cancel, and a lone layer or chain of such spins never quite orders. So the Monte Carlo's figure is only an estimate: the temperature at which the order spreads across the finite sample that was simulated, or across one of its layers. Whether and where the real crystal orders would depend on its anisotropy and on quantum fluctuations, which are left out."]}, "run_times": {"this_property": ["r²SCAN+U single point, 13 runs (44 atoms, spin-polarised): from 11 s (36 k-points) to 17 s (3×3×3 k-mesh) on 16 vCPUs (AMD EPYC), summing to 3.0 min.", "r²SCAN+U single point, 2 runs (22 atoms, 48 k-points, spin-polarised): 14 to 23 s each on 4 vCPUs (AMD EPYC).", "UppASD, classical Heisenberg Monte Carlo temperature scan with the model's ground state and spin waves (4 spins and 44 couplings per cell, supercells of some thousands of spins): 27 s on 16 vCPUs (AMD EPYC).", "Together these used 58 vCPU-minutes."]}}